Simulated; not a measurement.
{"material": "amorphous Al₇₂Si₂₂Ba₆ oxide", "nominal_atomic_percent": {"Al": 27.91, "Ba": 2.33, "O": 61.24, "Si": 8.53}, "how_its_cells_were_made": "The learned potential PET-MAD-S 1.6 cooled 6 melts of about 100 atoms (starting temperature 3800 to 4300 K) at 84 to 95 K/ps, with its pressure corrected to DFT's, to 45% of their starting temperature, and then to 300 K in a few ps. VASP, in r²SCAN+rVV10 without spin, then relaxed each glass's atoms and volume at 0 K. Springs kept the hot anions from pairing. So fast a quench leaves more disorder than a real glass has, and the composition may really crystallise or unmix.", "cell": "Number 4 of 6. One cell's values scatter about the glass's.", "atoms_in_the_cell": {"Al": 28, "Ba": 2, "O": 60, "Si": 8}, "structure": {"method": "A learned potential's quench, last relaxed in r²SCAN+rVV10 by our DFT code.", "cubic_cell_side_angstrom": 10.644, "positions_angstrom": {"Al": [[0.51, 2.99, 7.75], [1.22, 8.52, 7.38], [4.54, 1.67, 1.81], [7.12, 8.03, 7.06], [6.19, 1.57, 9.97], [9.56, 9.02, 3.81], [3.19, 2.2, 9.74], [3.33, 9.94, 8.39], [3.48, 6.4, 3.38], [1.22, 0.15, 5.9], [4.18, 7.23, 8.3], [8.61, 0.22, 5.55], [10.53, 5.78, 0.11], [7.97, 7.28, 1.45], [10.07, 6.8, 7.91], [6.19, 9.05, 9.87], [2.5, 7.6, 10.37], [4.76, 5.64, 6.15], [6.16, 7.37, 3.82], [4.08, 8.97, 2.16], [5.63, 2.15, 4.22], [6.49, 10.42, 3.3], [0.18, 8.71, 1.35], [2.42, 0.0, 0.67], [8.86, 9.58, 8.36], [0.45, 3.02, 5.09], [1.92, 5.62, 6.14], [8.48, 6.49, 5.38]], "Ba": [[7.53, 4.77, 8.7], [8.0, 3.88, 1.89]], "O": [[5.73, 8.91, 2.92], [6.02, 5.06, 0.41], [7.49, 8.55, 8.82], [3.08, 4.89, 2.65], [8.93, 6.05, 0.71], [5.68, 6.92, 7.37], [4.74, 8.83, 8.95], [2.48, 8.13, 8.66], [9.56, 2.85, 8.49], [4.86, 6.42, 4.53], [4.19, 2.68, 3.29], [6.18, 1.36, 2.54], [10.28, 8.54, 8.29], [3.64, 2.86, 8.19], [4.47, 6.96, 1.92], [3.1, 8.26, 3.47], [10.23, 5.57, 9.07], [6.85, 3.37, 4.21], [7.29, 6.5, 2.85], [7.06, 7.62, 5.29], [2.21, 2.05, 0.79], [3.99, 6.55, 10.06], [5.44, 0.32, 4.64], [8.51, 6.84, 7.15], [3.12, 8.87, 0.69], [3.31, 4.48, 5.24], [0.8, 4.22, 6.43], [9.57, 3.15, 4.23], [9.64, 7.45, 4.56], [0.9, 7.25, 0.46], [1.88, 6.5, 4.48], [0.58, 1.79, 6.39], [3.35, 6.16, 7.1], [3.12, 0.42, 9.7], [2.74, 0.57, 5.06], [4.76, 2.12, 5.91], [3.72, 0.13, 1.98], [6.27, 10.6, 10.54], [9.07, 0.36, 9.25], [5.59, 4.29, 6.93], [1.61, 2.99, 3.85], [1.69, 10.24, 7.56], [6.4, 7.66, 0.41], [7.71, 2.42, 10.33], [6.11, 2.11, 8.3], [8.07, 1.86, 5.89], [8.08, 10.15, 3.95], [10.25, 10.38, 5.07], [4.37, 10.35, 7.03], [0.79, 10.14, 0.7], [9.12, 8.59, 1.88], [0.64, 8.73, 3.11], [0.67, 4.38, 0.79], [4.74, 2.27, 0.16], [8.08, 9.71, 6.76], [1.44, 2.9, 9.3], [10.14, 2.11, 0.34], [0.84, 6.81, 6.93], [1.58, 8.88, 5.61], [8.31, 4.76, 5.77]], "Si": [[9.13, 1.87, 9.71], [0.91, 2.9, 0.25], [4.18, 0.53, 5.7], [3.0, 3.76, 3.78], [1.65, 8.1, 4.23], [5.23, 6.41, 0.58], [5.02, 2.85, 7.39], [8.21, 3.28, 5.11]]}}, "density": {"method": "The volume that VASP's r²SCAN+rVV10 gave after the learned potential's quench.", "known_error": "It was 4% from the measured density (root mean square) in 45 oxide glasses and dense films.", "g_per_cm3": 3.05}, "thermal_conductivity": {"method": "Calculated by the harmonic theory of Allen and Feldman, in r²SCAN+rVV10 without spin, by our plane-wave PAW DFT code. That relaxed the cell's atoms again at its volume, to 0.003 eV/Å, and found its force constants by perturbation theory, at 500 eV and Γ. They were interpolated to 4×4×4 wavevectors, with the long-ranged forces of the Born charges. A mode's diffusivity sums its couplings to the others by the heat flux, and we gave that sum's delta function a Gaussian's standard deviation of 1.5 meV, which is four spacings of the lower half of the modes. The modes have Bose–Einstein statistics, and the structure is frozen at every temperature. Anharmonicity, the long free paths of sound waves, any electrons' heat and a film's interfaces are left out.", "known_error": "It usually reads low, and it failed its check on films. For about 55 bulk oxide glasses at room temperature, it gave a median 0.8 of the measured value, and 0.65 to 1.1 for eight in ten. About a quarter of those were measured as diffusivities, which we multiplied by our own heat capacities. For 19 oxide and nitride films the median was 0.8 too, but that range was 0.5 to 1.6, and it predicted the changes between one laboratory's films no better than assuming none. In–Zn and In–Ga–Zn oxides read 0.45 to 0.75, and no oxide of Hf or Zr could be checked. Other temperatures are nearly unchecked, and the cold values can be much lower still, as Si₃N₄'s was at 100 K.", "at_300_k_w_per_m_k": 1.06, "along_x_y_and_z_at_300_k_w_per_m_k": [1.17, 1.01, 0.997], "by_temperature_w_per_m_k": {"100 K": 0.433, "150 K": 0.661, "200 K": 0.835, "250 K": 0.963, "300 K": 1.06, "400 K": 1.18, "500 K": 1.25, "600 K": 1.3}}, "dielectric_response": {"method": "Perturbation theory in r²SCAN+rVV10 by our DFT code, on a shifted 2×2×2 mesh, with the ions' part from the harmonic modes at Γ. One soft mode can dominate that part in a cell.", "known_error": "These weren't themselves checked against measurements. In 356 oxide cells both constants were a median 2% above those of a method in VASP, whose static constant erred by about 25% against measured oxides. That one was 1.6 to 1.8 times too high for five of nine films with much La or Zr, and only 0.4 to 0.6 of the four highest measured constants, those of Nb₂O₅, SrTa₂O₆, LaLuO₃ and a bismuth borate.", "electronic_dielectric_constant": 2.63, "static_dielectric_constant": 6.69, "mean_born_charges_e": {"Al": 2.69, "Ba": 2.64, "O": -1.76, "Si": 3.08}}, "run_times": ["r²SCAN+rVV10 relaxation, perturbation theory with a field and Allen–Feldman sums in our DFT code (98 atoms): 327 s on 16 vCPUs (AMD EPYC)."]}